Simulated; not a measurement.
{"formula": "Zr2Zn2InAl", "space_group": "P-6m2", "property": "Bader charges", "method": {"name": "r²SCAN, with Bader's analysis of the density", "program": "our DFT code", "known_error": "In our tests on over 100 crystals, our DFT code's and VASP's mean charges of an element differed by 0.01 e in the median, and by about 0.3 e at most, in perchlorates, where our DFT code's match a calculation with all the electrons."}, "notes": ["Sites are numbered by element in the order of the structure's list, and are given only where an element's atoms differ by 0.05 e or more.", "A Bader charge is not an oxidation state: in a salt it's usually smaller, and in an alloy it also counts how the atoms share the space.", "Our own script averages the atoms' charges, and gives any maximum of the density on a bond between two like atoms of a non-metal or metalloid to those atoms.", "Electrons between the atoms, as in an electride, count as an atom's unless the density has a maximum there."], "structure": {"cell": {"a": 4.441, "c": 6.487}, "sites": [["Zr", "2g", 0, 0, 0.2407], ["Zn", "1c", "1/3", "2/3", 0], ["Zn", "1f", "2/3", "1/3", 0.5], ["In", "1d", "1/3", "2/3", 0.5], ["Al", "1e", "2/3", "1/3", 0]], "relaxed_in": "r²SCAN", "starting_structure": "a calculated one from the Open Quantum Materials Database"}, "values": {"mean_charges_e": {"Zr": 1.18, "Zn": -0.89, "In": -0.68, "Al": 0.1}, "charges_of_unlike_sites_e": {"Zn1": -1.25, "Zn2": -0.54}, "mean_basin_volumes_Å3": {"Zr": 16.7, "Zn": 19.1, "In": 22.7, "Al": 16.6}}, "ground_state": {"method": "r²SCAN", "program": "our DFT code", "energy_above_hull_meV_per_atom": 34, "magnetic_order": "none"}, "run_times": {"this_property": ["Our DFT code, r²SCAN single point with Bader charges (6 atoms, 968 k-points): 23 s on 4 vCPUs (AMD EPYC)."]}}